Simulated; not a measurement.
{"formula": "Fe(CO3)2", "space_group": "P-3", "property": "magnetic moments under pressure", "method": {"name": "r²SCAN+U+rVV10 (U = 2.5 eV on Fe), from cells of slightly less and more volume with the shape and atoms relaxed, at 0 K", "program": "dft", "known_error": "In our tests of r²SCAN on three strongly magnetic metals, the net moment's fall with pressure was within 12% of the measured one in two of them, but three times too small in YFe₂, and in 29 crystals whose d ln m/d ln V was 1 or more, another meta-GGA found no magnetic order in half, and typically differed by a factor of two in the rest."}, "notes": ["Its molecules, chains or layers are only weakly bound to one another, so the modulus, and any slope per GPa, is rough.", "The remaining notes are on the crystal's structure and ground state.", "r²SCAN+U+rVV10 can choose the wrong magnetic order, or give one to a crystal that really has none."], "caution": "The crystal's structure or ground state is in some doubt; see the notes after the results.", "structure": {"cell": {"a": 4.655, "c": 4.909}, "sites": [["Fe", "1a", 0, 0, 0], ["C", "2d", "1/3", "2/3", 0.2308], ["O", "6g", 0.0727, 0.381, 0.2312]], "relaxed_in": "r²SCAN+U+rVV10 (U = 2.5 eV on Fe)", "starting_structure": "a calculated one from the Materials Project"}, "values": {"log_moment_slope_with_log_volume": 0.17, "hydrostatic_bulk_modulus_GPa": 37.3}, "ground_state": {"method": "r²SCAN+U+rVV10", "program": "dft", "energy_above_hull_meV_per_atom": 100, "magnetic_order": "antiferromagnetic", "kind_of_order_is_decided_in_this_method": false}, "notes_on_the_results": {"notes": ["With 2% less and more volume (steps of 0.02 in ln V), and the shape and atoms relaxed, in the same magnetic order, the pressure changes by +0.82 and −0.67 GPa, which is a bulk modulus of 37.3 GPa. Each 1% of volume changes a by 0.18% and c by 0.65%.", "The integral of the spin density's size, which is 0.55 μB per atom, changes by −0.36% when squeezed and by +0.32% when stretched, so d ln m/d ln V is 0.17.", "The remaining notes are on the crystal's structure and ground state.", "The crystal's relaxation moved far from the starting structure.", "The crystal's relaxation began in space group P-1 with 36 atoms in the primitive cell, and ended within 0.03 Å of the higher symmetry of space group P-3.", "The magnetic order is undecided, since the lowest states are too close to rank with confidence.", "The ground state's Fermi level lies about 0.4 eV below a gap of about 1.6 eV, with 2 holes between them for every 18 atoms.", "The crystal comes out as a metal with its U, which suits insulators: a U favours moments, and an order of charges or orbitals that would open a gap can be missed."]}, "run_times": {"this_property": ["r²SCAN+U+rVV10 relaxation in a fixed cell, 11 runs (36 atoms, 270 k-points, spin-polarised): from 2.6 min (3 steps) to 16 min (5 steps) on 16 vCPUs, summing to 94 min."]}}